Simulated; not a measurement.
{"formula": "Ca2OClF", "space_group": "C2/m", "property": "refractive index and optical absorption", "method": {"name": "r²SCAN by independent particles, moved to HSE06's gap, without excitons, local fields, phonons or spin–orbit coupling", "program": "dft", "known_error": "In our tests on 54 crystals with direct gaps over 1.2 eV, it missed the refractive index measured below the gap by 3% on average, while Abbe numbers were about a quarter too high, and absorption near the edge was often only half the measured."}, "notes": ["The remaining notes are on the crystal's structure and ground state.", "The gap in r²SCAN is typically 20 to 30% too narrow, by our tests."], "structure": {"cell": {"a": 13.116, "b": 3.865, "c": 9.408, "beta": 128.79}, "sites": [["Ca", "4i", 0.069, 0, 0.3128], ["Ca", "4i", 0.3182, 0, 0.9368], ["O", "4i", 0.1339, 0, 0.9101], ["Cl", "4i", 0.3259, 0, 0.3995], ["F", "4i", 0.4288, 0, 0.8121]], "relaxed_in": "r²SCAN", "starting_structure": "a calculated one from the Alexandria database"}, "values": {"refractive_index_at_long_wavelengths": 1.66, "electronic_permittivity": 2.76, "refractive_index_at_589_nm": 1.68, "refractive_index_at_589_nm_by_polarisation": {"at 17° from c": 1.65, "along b": 1.69, "at 56° from a": 1.7}, "birefringence_at_long_wavelengths": 0.047, "birefringence_at_589_nm": 0.049, "abbe_number": 47, "onset_of_direct_absorption_at_1_per_μm_eV": 5.62, "onset_above_band_gap_eV": 0.26, "onset_of_direct_absorption_at_10_per_μm_eV": 6.46, "direct_absorption_at_589_nm_per_μm": 0, "efficiency_of_an_ideal_solar_cell_0.5_μm_thick_by_direct_absorption_percent": 0.0}, "ground_state": {"method": "r²SCAN", "program": "dft", "energy_above_hull_meV_per_atom": 67, "magnetic_order": "none"}, "notes_on_the_results": {"notes": ["Every transition is moved up by 0.91 eV, which makes the least direct gap 5.42 eV, as in HSE06. The band gap in HSE06 is 5.37 eV, and without phonons nothing is absorbed between the two.", "The transition across r²SCAN's least direct gap, at Γ, is weak: its Kane energy 2|p|²/m is 0.43 eV, as a mean over polarisations. The first transition at that point whose mean Kane energy is 1 eV or more lies 0.61 eV higher.", "Some polarisation reaches 1 per μm at 5.48 eV, and at 6.05 eV all of them do, a spread of 0.56 eV. The first polarisation lies at 13° from a and the last at 61° from a, 48° apart.", "Up to 12 eV, the mean ε₂, smoothed by 0.1 eV, has peaks of 3.6 at 9.3 eV and 4.4 at 11.2 eV.", "The onsets share the error of HSE06's gap. In our tests on crystals other than halides to which it gave 4 to 6 eV, HSE06 missed 14 measured band gaps by 0.4 eV on average, nearly always too narrow, and 28 edges of absorption by as much, either way."]}, "run_times": {"this_property": ["HSE06 single point with band energies (10 atoms, 30 k-points, bands at 5 k-points): 14 s on 16 vCPUs (Intel Xeon).", "r²SCAN single point with independent-particle optics (10 atoms, 108 k-points, 97 bands, k·p interpolation between the k-points): 62 s on 4 vCPUs (Intel Xeon).", "r²SCAN single point with independent-particle optics (10 atoms, 108 k-points, 1 k-point for the optics, 43 empty bands): 27 s on 4 vCPUs (Intel Xeon).", "Together these used 9.7 vCPU-minutes."]}}